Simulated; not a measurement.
{"formula": "ZrSiO4", "space_group": "I4_1/a", "property": "point defect", "of": {"defect": "Mn on Zr's site"}, "method": {"name": "r²SCAN supercell at one k-point, searched from several starting structures in PBEsol, relaxed in VASP, given its energies by single points in our DFT code, corrected for its size, and set against HSE06's band edges", "program": "VASP 6.6.1 for the supercells' structures, with our DFT code for their energies, our DFT code for the band edges and the permittivity, and pydefect 0.10.1 for the correction", "known_error": "Twenty-nine levels of Ti to Cu, nearly all in tetrahedral semiconductors, were 0.2 eV from measured ones on average, but both in gaps of over 3.5 eV were 0.8 too high; formation energies were 0.5 eV off for Schottky and Frenkel pairs, nearly all in halides, and a like calculation of neutral oxygen vacancies was 0.8 eV off. All those tests but the oxygen vacancies' had VASP's energies for the supercells, and not our DFT code's. The cells weren't relaxed again in our DFT code, which would usually change the energies only slightly. A capture's relaxation and emission peak are more sensitive to that."}, "notes": ["Those differ slightly, which adds to the error of any difference between the runs, and can by itself fail a check.", "Charges from +3 to −3 were calculated, in a supercell of 96 atoms whose images lie 9.5 Å apart. There, at one mean-value k-point, away from Γ, VASP relaxed 38 defect structures with PBEsol, and then, with r²SCAN, the best at each charge that the defect held. A relaxation stops, often at its first step in the second functional, once it is predicted to gain under 4 meV more in the first or 8 meV in the second, and that gain is counted. One that runs out of steps may have up to 50 meV left. The size correction (after Kumagai and Oba) uses a static permittivity of 13.6 to 15.6 by axis.", "Where Mn has a partly filled d or f shell, its levels are less sure, since r²SCAN misplaces such a shell.", "The remaining notes are on the crystal's structure and ground state.", "The measured crystal that matches it was made under high pressure, and may be only metastable at normal pressure.", "A real form can lie above another if it is made at high pressure or temperature. DFT can also misrank two forms, as r²SCAN puts rutile above anatase, and hcp Co above bcc.", "The gap in r²SCAN is typically 20 to 30% too narrow, by our tests."], "caution": "Some of these results are doubtful; see the notes after them.", "structure": {"origin_choice": 2, "cell": {"a": 4.739, "c": 10.534}, "sites": [["Zr", "4a", 0, 0.25, 0.125], ["Si", "4b", 0, 0.25, 0.625], ["O", "16f", 0.1569, 0.0087, 0.2977]], "relaxed_in": "r²SCAN", "starting_structure": "a measured one from the Crystallography Open Database"}, "values": {"host_band_gap_eV": 5.98, "stable_charges": [2, 1, 0, -1, -2], "transition_levels": [{"charges": "+2/+1", "above_valence_band_eV": 0.55, "below_conduction_band_eV": 5.42}, {"charges": "+1/0", "above_valence_band_eV": 0.85, "below_conduction_band_eV": 5.13}, {"charges": "0/-1", "above_valence_band_eV": 1.83, "below_conduction_band_eV": 4.15}, {"charges": "-1/-2", "above_valence_band_eV": 2.72, "below_conduction_band_eV": 3.25}], "formation_energy_with_fermi_level_at_valence_band_top_eV": {"+2": 1.49, "+1": 2.04, "0": 2.89, "-1": 4.71, "-2": 7.44}, "formation_energy_with_fermi_level_in_mid_gap_eV": 1.46, "growth_for_these_energies": {"favours_the_defect": "most", "chemical_potentials_from_elements_at_0_K_eV": {"Mn": -2.79, "Zr": -7.99}, "in_equilibrium_with": ["the phases into which the crystal would decompose, in its place", "solid SiO₂ from the Materials Project", "solid MnO₂ from the Materials Project"]}, "unpaired_electrons": {"+2": 3, "+1": 4, "0": 3, "-1": 4, "-2": 5}, "capture_of_a_carrier": {"charge_before": -1, "captures": "electron", "zero_phonon_line_eV": 3.25, "relaxation_energy_eV": 1.31, "mean_phonon_energy_meV": 70, "huang_rhys_factor": 18.8, "classical_barrier_to_nonradiative_capture_eV": 0.72, "emission_peak_if_radiative_eV": 1.94, "emission_width_at_300_K_eV": 0.76}}, "ground_state": {"method": "r²SCAN", "program": "our DFT code", "energy_above_hull_meV_per_atom": 69, "magnetic_order": "none"}, "notes_on_the_results": {"notes": ["Aligned by the mean electrostatic potential, HSE06's valence-band top lies 0.83 eV below r²SCAN's, and its conduction-band bottom 0.41 eV above r²SCAN's, whose gap is 4.74 eV with the supercell's settings. Unless it is said below, a deep level stays put while those edges move, so its depth changes by that edge's shift.", "The formation energies and levels are from single points in our DFT code with r²SCAN, at the same k-point, on the structures that VASP relaxed: the perfect cell's and the defect's at charges of +3, +2, +1, 0, −1, −2 and −3. The elements' energies are our DFT code's too, as the chemical potentials are. The structures, the spins, the orbitals that decide which states count and the relaxation that follows a capture are VASP's. So are r²SCAN's own gap and band edges above, and the energy by which the perfect crystal traps a carrier, which therefore compares only roughly with the energies here.", "At a charge of +2, with three unpaired electrons and 63% of the atoms' spin on one Mn, it has 6 O at 1.86 to 2.28 Å, where Zr had 8 O at 2.15 to 2.27 Å (of which 2 O are now 2.76 to 2.79 Å away), and lies 0.5 Å off the site. At a charge of +1, with four unpaired electrons and 74% of the atoms' spin on one Mn, it has 6 O at 1.90 to 2.24 Å, where Zr had 8 O at 2.15 to 2.27 Å (of which 2 O are now 2.73 Å away), and lies 0.5 Å off the site. At a charge of 0, with three unpaired electrons and 92% of the atoms' spin on one Mn, it has 6 O at 1.93 to 2.18 Å, where Zr had 8 O at 2.15 to 2.27 Å (of which 2 O are now 2.72 Å away), and lies 0.4 Å off the site. At a charge of −1, with four unpaired electrons and 95% of the atoms' spin on one Mn, it has 6 O at 1.98 to 2.22 Å, where Zr had 8 O at 2.15 to 2.27 Å (of which 2 O are now 2.58 Å away), and lies 0.3 Å off the site. At a charge of −2, with five unpaired electrons and 96% of the atoms' spin on one Mn, it has 8 O at 2.22 to 2.36 Å, where Zr had 8 O at 2.15 to 2.27 Å.", "These energies put the crystal 28 meV per atom above its competing phases of other formulas, which is within the functional's error, so it is taken as level with them, which narrows the chemical potentials' range or fixes them.", "At a charge of −1 the defect can capture an electron from the conduction-band bottom, which frees 3.25 eV. The atoms then move, by 2.6 amu^½ Å in mass-weighted distance, and give 1.31 eV to phonons, so the emission peaks at 1.94 eV. Of that relaxation, 0.31 eV is the correction for the cell's size, mostly for the ions' polarisation beyond it. The motion and its forces are only those within the cell. By the forces that set off that motion, the phonons' mean energy is 70 meV, and so the Huang–Rhys factor is 19. That makes the band 0.71 eV wide at half its height in the cold, and 0.76 eV at 300 K. The two states' parabolas cross 0.72 eV up, which is the classical barrier to capture without light. Any error in HSE06's gap passes into these energies. Stiff modes rule the phonons' mean energy, so the Huang–Rhys factor is a lower bound. This isn't the light of a transition within Mn's own d or f shells, which wasn't calculated. The electron is taken from its band's edge, though by this method it first traps itself in this crystal, by 0.70 eV, which would lower the zero-phonon line by as much. In our tests in GaN, this method's emission peaks were 0.15 to 0.9 eV too low.", "With the Fermi level at the valence-band top, the formation energy is 3.39 eV at a charge of +3 and 16.13 eV at −3. By these runs those charges are never stable, and in a larger cell the defect may not keep them.", "O₂ is taken as no richer than at 1000 K and 1 bar, and all else is at 0 K. With the Fermi level less than 2.26 eV below the conduction-band bottom its energy is below zero, so it would form until it had pushed the Fermi level back.", "The level (+2/+1) lies inside r²SCAN's own valence band, and would leave the gap if it moved with that edge to HSE06's. By this method, the last hole at a charge of +2 is bound hardly more deeply, if at all, than one that traps itself in the perfect crystal, which gains 0.44 eV with its self-interaction avoided. So it may belong or pass to the host, and that charge may not be stable. Only the nearest neighbours are listed, so longer bonds may be left out. HSE06 often makes so wide a gap too narrow, by a few tenths of an eV or, in the widest, by over 2 eV, so levels may lie further from one edge or both than is given, and one just inside the true gap may be missed. The edges' error also passes into the formation energies of charged states, and of those with a shallow or localised carrier.", "The remaining notes are on the crystal's structure and ground state.", "The crystal lies 69 meV per atom above another structure of this formula, a measured one (COD 9005518) in space group I4_1/amd."]}, "run_times": {"this_property": ["Our DFT code, r²SCAN single point (12 atoms, 75 k-points): 5 s on 4 vCPUs (AMD EPYC).", "Our DFT code, HSE06 single point with band energies (12 atoms, 4×4×4 k-mesh, bands at 2 k-points): 21 s on 16 vCPUs (AMD EPYC).", "Our DFT code, r²SCAN single point with band energies (12 atoms, 147 k-points, bands at 4 k-points): 6 s on 4 vCPUs (AMD EPYC).", "Our DFT code, r²SCAN DFPT Γ-point phonons, permittivity and Born charges with their ground state (12 atoms, 75 k-points, further k-points of its own for the field's response): 12 s on 16 vCPUs (AMD EPYC).", "pydefect, finite-size charge corrections, 44 runs: 2 to 4 s each on 4 vCPUs, summing to 1.8 min.", "Our DFT code, r²SCAN single point, 8 runs (96 atoms, 1 k-point): from 34 s to 3.0 min (spin-polarised, charged cell) on 4 vCPUs (Intel Xeon), summing to 16 min.", "Its runs, timed or not, include those on the perfect crystal, and any on an element, but not those behind its hull of competing phases."]}}